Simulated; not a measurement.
{"formula": "LuBO3", "space_group": "R-3c", "property": "relaxed structure and formation energy", "method": {"name": "r²SCAN", "program": "dft", "known_error": "On oxides and halides in our tests, it missed measured formation enthalpies by 0.07 eV per atom and volumes by 1% on average. Its competing phases and elements may have used one too. Put on one zero, their energies agreed within 0.13 meV per atom in nine of ten, but about one magnetic run in fifty ended in another state."}, "notes": ["A learned potential took the relaxation's first steps, and DFT finished it. No distortion of lower symmetry was looked for, except any that an order of spins or orbitals brings, so the crystal may be unstable against one.", "The hull is built from a list of measured and predicted phases of these elements, in the same method. Most of those were relaxed by a learned potential and then loosely by DFT, which in a few left the potential's cell as it was.", "The formation energy is relative to hcp Lu (ferromagnetic in r²SCAN, unlike the real metal; the moments lower that metal by about 25 meV per Lu atom), α-rhombohedral B and O₂ molecules.", "A real form can lie above another if it is made at high pressure or temperature. DFT can also misrank two forms, as r²SCAN puts rutile above anatase, and hcp Co above bcc.", "The gap in r²SCAN is typically 20 to 30% too narrow, by our tests."], "values": {"formation_energy_eV_per_atom": -3.321, "energy_above_hull_meV_per_atom": 13, "cohesive_energy_eV_per_atom": 7.13, "band_gap_eV": 5.75, "gap_is_direct": false, "least_direct_gap_eV": 6.11, "density_g_per_cm3": 6.89, "volume_Å3_per_atom": 11.27, "magnetic_order": "none", "dimensions_of_bonding": 3, "is_polar": false, "nearest_neighbours_Å": {"B–O": 1.38, "Lu–O": 2.23}, "neighbours": {"Lu": "6 O at 2.23 Å [LuO₆ octahedron]", "B": "3 O at 1.38 Å", "O": "1 B at 1.38 Å and 2 Lu at 2.23 Å"}, "shortest_distances_of_other_pairs_Å": {"Lu–Lu": 3.91}, "lowest_mixture_of_other_formulas": [{"formula": "Lu3B5O12", "space_group": "Pmna", "share_of_atoms": 0.8, "formation_energy_eV_per_atom": -3.149, "structure_is_from": "the Materials Project"}, {"formula": "Lu2O3", "space_group": "Ia-3", "share_of_atoms": 0.2, "formation_energy_eV_per_atom": -3.86, "structure_is_from": "the Materials Project"}], "energy_above_that_mixture_meV_per_atom": -29}, "measured": ["Measured at an unlisted temperature: a = 4.915 Å and c = 16.212 Å (Abrahams et al., Journal of Applied Crystallography, 1971; COD 2300379). The relaxed volume is 0.3% smaller. In the measured cell, the relaxed fractional coordinates put every atom within 0.01 Å of its measured place.", "Measured on LuBO3 (phase not stated): density 6.9 g/cm³.", "Measured: volume 11.31 Å³/atom (diffraction)."], "structure": {"cell": {"a": 4.915, "c": 16.156}, "sites": [["Lu", "6b", 0, 0, 0], ["B", "6a", 0, 0, 0.25], ["O", "18e", 0.2804, 0, 0.25]], "relaxed_in": "r²SCAN", "before_relaxation": {"source": "a measured one from the Crystallography Open Database", "space_group": "R-3c", "cell": {"a": 4.915, "c": 16.212}, "sites": [["Lu", "6b", 0, 0, 0], ["B", "6a", 0, 0, 0.25], ["O", "18e", 0.2787, 0, 0.25]]}}, "notes_on_the_results": {"notes": ["Through its 6 O, Lu shares corners with 6 Lu (Lu–O–Lu 122°) and 6 B. Through its 3 O, B shares corners with 6 Lu.", "The crystal lies 13 meV per atom above another structure of this formula, one built by analogy with a form of ErBO₃, in space group C2/c. That structure has a formation energy of −3.334 eV per atom and 10.4 Å³ per atom, and is listed with 30 atoms in its primitive cell. On its own mesh of k-points, that structure's gap is 6.1 eV in r²SCAN.", "The relaxed crystal is itself among the listed phases, one from the Materials Project, and the Materials Project or the COD lists a sample in its space group.", "No moments survive from a start with parallel spins.", "The band gap is indirect, from the zone-boundary point k = (0, 0.5, 1) to Γ. The least direct gap lies at the zone-boundary point k = (0, 0.5, 1). Here k is in the reciprocal axes of the conventional cell."]}, "run_times": {"relaxation_and_ground_state": ["r²SCAN single point, 2 runs (10 atoms): 5 s (108 k-points, spin-polarised) and 6 s (432 k-points) on 4 vCPUs.", "r²SCAN relaxation (10 atoms, 108 k-points, 6 steps): 13 s on 4 vCPUs (Intel Xeon Platinum 8259CL).", "r²SCAN single point with band energies, 3 runs (10 atoms, 108 k-points): from 6 s (bands at 19 k-points) to 7 s (bands at 21 k-points) on 4 vCPUs (Intel Xeon), summing to 20 s.", "Together these used 2.9 vCPU-minutes."]}}